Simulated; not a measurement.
{"formula": "C13H10F2N2O3", "space_group": "P-1", "property": "band gap", "method": {"name": "HSE06, without phonons or spin–orbit coupling, but for the values that name the coupling", "program": "dft", "known_error": "In our tests on crystals of molecules or rare-gas atoms, HSE06's gap was 2 to 4.6 eV narrower than our G₀W₀'s and 3.8 narrower than one measured band gap, though 0.3 above one edge of absorption."}, "notes": ["Coordinates of k are in the reciprocal axes of the conventional cell."], "values": {"band_gap_eV": 4.32, "gap_type": "indirect", "valence_top_at": "zone-boundary point k = (0.5, 0, 0)", "conduction_bottom_at": "zone-boundary point k = (0.5, 0.5, 0)", "least_direct_gap_eV": 4.35, "least_direct_gap_at": "zone-boundary point k = (0.5, 0.5, 0)", "band_gap_with_spin_orbit_eV": 4.32}, "structure": {"cell": {"a": 6.939, "b": 7.557, "c": 12.494, "alpha": 73.51, "beta": 83.92, "gamma": 68.05}, "sites": [["C", "2i", 0.0398, 0.2408, 0.118], ["C", "2i", 0.0854, 0.0503, 0.2078], ["C", "2i", 0.1132, 0.88, 0.1759], ["C", "2i", 0.1094, 0.0348, 0.3198], ["C", "2i", 0.1673, 0.7009, 0.2564], ["C", "2i", 0.1639, 0.8493, 0.3948], ["C", "2i", 0.2879, 0.3533, 0.6083], ["C", "2i", 0.3486, 0.1498, 0.6855], ["C", "2i", 0.3608, 0.986, 0.6502], ["C", "2i", 0.3947, 0.1091, 0.7981], ["C", "2i", 0.416, 0.7959, 0.7194], ["C", "2i", 0.4487, 0.9222, 0.871], ["C", "2i", 0.46, 0.7655, 0.8305], ["H", "2i", 0.0593, 0.4607, 0.912], ["H", "2i", 0.0827, 0.5824, 0.7727], ["H", "2i", 0.0928, 0.888, 0.0897], ["H", "2i", 0.0906, 0.162, 0.3494], ["H", "2i", 0.1905, 0.5641, 0.2358], ["H", "2i", 0.1874, 0.8267, 0.4826], ["H", "2i", 0.2756, 0.4981, 0.4485], ["H", "2i", 0.4169, 0.6777, 0.6862], ["H", "2i", 0.4982, 0.3822, 0.1136], ["H", "2i", 0.4845, 0.9002, 0.957], ["O", "2i", 0.0755, 0.2346, 0.0194], ["O", "2i", 0.1944, 0.5031, 0.6401], ["O", "2i", 0.3435, 0.3541, 0.5054], ["N", "2i", 0.0327, 0.5912, 0.8511], ["N", "2i", 0.1938, 0.6863, 0.3634], ["F", "2i", 0.3065, 0.0141, 0.5455], ["F", "2i", 0.3938, 0.2574, 0.8373]], "relaxed_in": "r²SCAN+rVV10", "starting_structure": "a measured one from the Crystallography Open Database"}, "ground_state": {"method": "r²SCAN+rVV10", "program": "dft", "energy_above_hull_meV_per_atom": 263, "band_gap_eV": 3.45, "magnetic_order": "none"}, "notes_on_the_results": {"notes": ["Spin–orbit coupling doesn't change the gap in r²SCAN on this structure, and so is taken not to change HSE06's.", "The remaining notes are on the crystal's structure and ground state.", "Its volume ends 6% smaller than in the measured structure from which it began. The calculation leaves out thermal and zero-point expansion."]}, "run_times": {"this_property": ["HSE06 single point with band energies (60 atoms, 12 k-points, bands at 7 k-points): 28 s on 16 vCPUs (AMD EPYC).", "r²SCAN single point, 2 runs (60 atoms): 9 s (18 k-points) and 21 s (80 k-points) on 16 vCPUs (AMD EPYC).", "r²SCAN single point with band energies, 3 runs (60 atoms, 18 k-points): from 7 s (bands at 15 k-points) to 32 s (bands at 95 k-points) on 16 vCPUs, summing to 56 s.", "r²SCAN+SOC single point with band energies (60 atoms, 18 k-points, with a search for the band edges over many further k-points): 26 s on 16 vCPUs (AMD EPYC).", "Together these used 37 vCPU-minutes.", "Of these, the runs added for a study of the band edges with spin–orbit coupling (methods run: r²SCAN, r²SCAN+SOC) used 30 vCPU-minutes.", "A calculation may also rest on runs that weren't added for it."]}}